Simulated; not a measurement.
{"material": "amorphous In₆₄Ga₃₆ oxide", "nominal_atomic_percent": {"Ga": 14.4, "In": 25.6, "O": 60.0}, "how_its_cells_were_made": "The learned potential PET-MAD-S 1.6 cooled 6 melts of about 100 atoms (starting temperature 3200 to 3600 K) at 71 to 240 K/ps, with its pressure corrected to DFT's, to 45% of their starting temperature, and then to 300 K in a few ps. VASP, in r²SCAN+rVV10 without spin, then relaxed each glass's atoms and volume at 0 K. Springs kept the hot anions from pairing. So fast a quench leaves more disorder than a real glass has, and the composition may really crystallise or unmix.", "cells": 6, "density": {"method": "The volume that VASP's r²SCAN+rVV10 gave after the learned potential's quench.", "known_error": "It was 4% from the measured density (root mean square) in 45 oxide glasses and dense films.", "g_per_cm3": 6.42}, "thermal_conductivity": {"method": "Calculated by the harmonic theory of Allen and Feldman, in r²SCAN+rVV10 without spin, by our plane-wave PAW DFT code. That relaxed each cell's atoms again at its volume, to 0.003 eV/Å, and found its force constants by perturbation theory, at 500 eV and Γ. They were interpolated to 4×4×4 wavevectors, with the long-ranged forces of the Born charges. A mode's diffusivity sums its couplings to the others by the heat flux, and we gave that sum's delta function a Gaussian's standard deviation of 0.99 to 1 meV, which is four spacings of the lower half of the modes. The modes have Bose–Einstein statistics, and the structure is frozen at every temperature. Anharmonicity, the long free paths of sound waves, any electrons' heat and a film's interfaces are left out.", "known_error": "It usually reads low, and it failed its check on films. For about 55 bulk oxide glasses at room temperature, it gave a median 0.8 of the measured value, and 0.65 to 1.1 for eight in ten. About a quarter of those were measured as diffusivities, which we multiplied by our own heat capacities. For 19 oxide and nitride films the median was 0.8 too, but that range was 0.5 to 1.6, and it predicted the changes between one laboratory's films no better than assuming none. In–Zn and In–Ga–Zn oxides read 0.45 to 0.75, and no oxide of Hf or Zr could be checked. Other temperatures are nearly unchecked, and the cold values can be much lower still, as Si₃N₄'s was at 100 K.", "numerical_tests": "In tests on three to fourteen oxide cells each, other k-points, a higher cutoff or HSE06 moved the value at 300 K by under 2%. Twice the atoms moved Al₂O₃'s by 2%, and SiO₂'s by −1 ± 8%. VASP's force constants, with our own sum, agreed within 3% in two cells.", "at_300_k_w_per_m_k": 0.806, "its_standard_error_over_the_cells": 0.006, "by_cell_at_300_k_w_per_m_k": {"1": 0.819, "2": 0.821, "3": 0.779, "4": 0.813, "5": 0.805, "6": 0.8}, "thermal_diffusivity_at_300_k_mm2_per_s": 0.318, "by_temperature_w_per_m_k": {"100 K": 0.454, "150 K": 0.596, "200 K": 0.693, "250 K": 0.76, "300 K": 0.806, "400 K": 0.862, "500 K": 0.892, "600 K": 0.91}}, "minimum_thermal_conductivity": {"method": "Cahill and Pohl's formula, for comparison, with the speeds of sound from Voigt's averages of VASP's r²SCAN+rVV10 elastic constants. For those a learned potential proposed how the ions follow a strain.", "known_error": "For about 75 oxides and nitrides, the value at 300 K was a median 1.0 times the measured one, and 0.7 to 1.6 for eight in ten. Such cells' Young's moduli average about a fifth under the measured ones, so the speeds are probably a tenth low.", "longitudinal_and_transverse_speeds_km_per_s": [5.16, 2.64], "at_300_k_w_per_m_k": 0.95, "at_high_temperature_w_per_m_k": 1.1}, "thermodynamics": {"method": "Our harmonic sums over the same r²SCAN+rVV10 modes of our DFT code, at constant volume.", "known_error": "They weren't checked against measurements. They leave out anharmonicity, expansion, the glass transition and the configurational entropy.", "heat_capacity_j_per_g_k": {"100 K": 0.175, "150 K": 0.255, "200 K": 0.317, "250 K": 0.362, "300 K": 0.395, "400 K": 0.436, "500 K": 0.459, "600 K": 0.473}, "vibrational_entropy_at_300_k_j_per_k_and_mole_of_atoms": 21.4, "zero_point_energy_mev_per_atom": 63.8}, "vibrations": {"method": "Our sums over the same harmonic r²SCAN+rVV10 modes and Allen–Feldman diffusivities of our DFT code, with the cells pooled. A participation ratio is 1 where all atoms share a mode's energy equally.", "known_error": "They weren't checked against measurements. In four cells of various glasses, VASP's wavenumbers agreed within about 5 cm⁻¹ (root mean square). So small a cell describes the lowest band poorly, and overstates a localised mode's participation ratio.", "columns": ["per cent of the modes", "their mean diffusivity in mm²/s", "per cent of the conductivity at 300 K", "their mean participation ratio at Γ", "per cent of the infrared intensity at Γ, by the Born charges of every cell"], "by_wavenumber_per_cm": {"0 to 50": [1.8, 0.879, 6.3, 0.17, 0.3], "50 to 100": [8.7, 0.487, 17.0, 0.27, 1.2], "100 to 150": [11.7, 0.414, 19.0, 0.32, 2.6], "150 to 200": [10.0, 0.382, 14.6, 0.37, 4.3], "200 to 250": [8.9, 0.308, 10.0, 0.38, 6.6], "250 to 300": [7.8, 0.212, 5.8, 0.36, 7.2], "300 to 350": [6.5, 0.198, 4.2, 0.31, 8.7], "350 to 400": [5.9, 0.23, 4.2, 0.26, 12.6], "400 to 450": [6.2, 0.246, 4.4, 0.25, 14.9], "450 to 500": [6.1, 0.266, 4.3, 0.26, 13.4], "500 to 550": [6.1, 0.24, 3.6, 0.26, 9.6], "550 to 600": [5.9, 0.226, 3.0, 0.23, 6.5], "600 to 650": [5.6, 0.173, 2.0, 0.19, 5.0], "650 to 700": [4.7, 0.132, 1.1, 0.13, 3.8], "700 to 750": [3.1, 0.08, 0.4, 0.08, 2.3], "750 to 800": [0.9, 0.035, 0.0, 0.04, 0.8], "800 to 850": [0.3, 0.004, 0.0, 0.02, 0.2]}}, "dielectric_response": {"method": "Perturbation theory in r²SCAN+rVV10 by our DFT code, on a shifted 2×2×2 mesh, with the ions' part from the harmonic modes at Γ. One soft mode can dominate that part in a cell, so these are medians over every cell.", "known_error": "These weren't themselves checked against measurements. In 356 oxide cells both constants were a median 2% above those of a method in VASP, whose static constant erred by about 25% against measured oxides. That one was 1.6 to 1.8 times too high for five of nine films with much La or Zr, and only 0.4 to 0.6 of the four highest measured constants, those of Nb₂O₅, SrTa₂O₆, LaLuO₃ and a bismuth borate.", "electronic_dielectric_constant": 4.23, "static_dielectric_constant": 16.0, "mean_born_charges_e": {"Ga": 2.97, "In": 3.26, "O": -2.1}}, "notes_on_the_results": {"remarks": ["1 of the 6 melts showed Bragg peaks at first, and ended amorphous only when cooled again, faster."]}, "run_times": ["r²SCAN+rVV10 relaxation, perturbation theory with a field and Allen–Feldman sums in our DFT code, 6 runs (100 atoms): 556 to 750 s each on 16 vCPUs (AMD EPYC)."]}